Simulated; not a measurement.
{"material": "AlN with Gd on 16.7% of the cation sites, as a (0001) film at 0% biaxial strain", "series": ["AlN with 8 X on cation sites, in a cell of 48 formula units, as a film at 0% strain: the element X changes", "AlN with n Gd on cation sites, in a cell of 48 formula units, as a film at 0% strain: the number n changes", "AlN with 8 Gd on cation sites, in a cell of 48 formula units, as a film: the strain changes"], "method": "Plane-wave PAW DFT in our DFT code, with static nuclei, in a neutral periodic cell of 48 formula units, Al40Gd8N48. Structures were searched with the learned potential PET-MAD, which also proposed the steps, and relaxed on r²SCAN+rVV10's forces at the k-point (¼, ¼, ¼). Values in r²SCAN, PBEsol and LDA are each relaxed again in that functional, on its own lattice, and HSE06's are single points on the r²SCAN+rVV10 structures. Energies, gaps and charges are taken on four k-points that include Γ, after a search for lower electronic states, which also tries spin in the main method, and in the others if the gap is narrow. A gap is between the last filled and the first empty level there, a defect's included. The smooth cutoff is centred at 570 eV, or 510 eV in HSE06. The film is a bulk cell with no surfaces, whose plane is held at this strain from the same composition's stress-free wurtzite phase (positive is tensile). Its height is free. The cations are in one fixed quasi-random arrangement. The 4f shell of Gd is held in the core. Coordinations are Hoppe's effective ones, with their weighted bond lengths. The layered structure is the wurtzite's own cell, relaxed with each column's mean buckling held at zero, so it needn't be a minimum. Two cells' levels are lined up by the mean electrostatic potential at their N atoms. There is no vibrational, surface or interface energy.", "known_errors": ["The checks against measurements give mean differences, for r²SCAN+rVV10 unless another method is named. Our marks were set beforehand. A value's is in brackets, and changes between compositions or stresses have to be within 50% of their size, with 80% going the right way.", "The lattice constant a, against AlScN and GaScN films: 0.8% off on 13 values (mark 1%); the changes are 31% off; 9 of 9 go the right way. This met our marks.", "The ratio c/a, against AlScN, AlBN, GaScN and ZnMgO films: 0.9% off on 20 values (mark 1.5%); the changes are 33% off; 12 of 12 go the right way. This met our marks.", "The HSE06 gap, against AlScN, AlBN, AlYN and ZnMgO films: 12% off on 13 values (mark 10%); the changes are 39% off; 7 of 8 go the right way. This missed our marks.", "The dopant's share past which rock salt is lower than wurtzite, against where it first appears in films: 33% off on 4 values (mark 25%). This missed our marks. It's 49% against 35 to 40% in AlScN, 37% against 58% in ZnMgO, and 19% against 30% in AlCrN.", "Other dopants weren't checked, nor the effects of vacancies or strain.", "VASP's r²SCAN+rVV10 differs by 1% on 7 energies (of 339 meV per formula unit on average).", "In undoped crystals, on 33 energies (of 350 meV per formula unit on average), the differences from the RPA are 3% for r²SCAN+rVV10, 5% for r²SCAN, 9% for PBEsol, 6% for LDA and 4% for HSE06.", "A doped cell's stress-free phases are searched twice, the second time harder. So a lower form may remain.", "Another quasi-random arrangement of the dopants changed 36 energies between phases by 5% on average, and 27 meV per formula unit at most."], "energy_over_the_wurtzite_phase_meV_per_formula_unit": {"layered hexagonal (held flat)": {"r²SCAN+rVV10": 429.9, "r²SCAN": 430.1, "PBEsol": 387.2, "LDA": 399.2, "HSE06": 425.0, "methods_agree_on_the_sign": "yes"}}, "lowest_of_these": {"r²SCAN+rVV10": "wurtzite", "r²SCAN": "wurtzite", "PBEsol": "wurtzite", "LDA": "wurtzite", "HSE06": "wurtzite"}, "changes": {"from": "AlN with Gd on 16.7% of the cation sites, stress-free", "the layered hexagonal (held flat) phase's energy over the wurtzite phase's, in meV per formula unit": {"r²SCAN+rVV10": 163.8, "r²SCAN": 156.1, "PBEsol": 169.4, "LDA": 179.9, "HSE06": 164.2, "methods_agree_on_the_sign": "yes"}, "the wurtzite phase's gap, in eV": {"r²SCAN+rVV10": 0.0, "r²SCAN": 0.0, "PBEsol": 0.0, "LDA": 0.0, "HSE06": 0.0, "methods_agree_on_the_sign": "too close to tell"}, "the wurtzite phase's last filled and first empty levels, in eV": {"HSE06": [0.0, 0.0]}}, "phases": {"wurtzite": {"search": "PET-MAD relaxed 17 starts, of which 17 kept this phase, and r²SCAN+rVV10 refined 1.", "r²SCAN+rVV10": {"a_A": 3.227, "c_A": 5.106, "c_over_a": 1.582, "mean_u": 0.3852, "least_and_most_buckling_of_a_column_A": [0.18, 0.72], "volume_per_cation_site_A3": 23.03, "by_element": {"Al": {"coordination": 4.0, "bond_A": 1.909, "bader_charge_e": 2.49}, "Gd": {"coordination": 4.0, "bond_A": 2.238, "bader_charge_e": 1.87}, "N": {"coordination": 3.6, "bond_A": 1.924, "bader_charge_e": -2.39}}, "mean_stress_in_the_plane_GPa": 0.0}, "r²SCAN": {"a_A": 3.232, "c_A": 5.114}, "PBEsol": {"a_A": 3.234, "c_A": 5.103}, "LDA": {"a_A": 3.208, "c_A": 5.061}, "gap_eV": {"r²SCAN+rVV10": 3.71, "r²SCAN": 3.74, "PBEsol": 3.1, "LDA": 3.23, "HSE06": 4.45}}, "layered hexagonal (held flat)": {"r²SCAN+rVV10": {"a_A": 3.227, "c_A": 4.766, "c_over_a": 1.477, "mean_u": 0.5, "least_and_most_buckling_of_a_column_A": [0.0, 0.0], "volume_per_cation_site_A3": 21.5, "by_element": {"Al": {"coordination": 3.4, "bond_A": 1.836, "bader_charge_e": 2.5}, "Gd": {"coordination": 4.3, "bond_A": 2.202, "bader_charge_e": 1.85}, "N": {"coordination": 3.0, "bond_A": 1.847, "bader_charge_e": -2.4}}, "mean_stress_in_the_plane_GPa": -23.4}, "r²SCAN": {"a_A": 3.232, "c_A": 4.801}, "PBEsol": {"a_A": 3.234, "c_A": 4.714}, "LDA": {"a_A": 3.208, "c_A": 4.66}, "gap_eV": {"r²SCAN+rVV10": 2.47, "r²SCAN": 2.56, "PBEsol": 1.96, "LDA": 1.89, "HSE06": 3.16}, "last_filled_and_first_empty_levels'_shifts_from_the_wurtzite_phase_eV": {"HSE06": [1.0, -0.3]}}}, "r²SCAN+rVV10_structure_of_the_wurtzite_phase": {"cell_A": [[9.682, 0.0, 0.0], [0.0, 11.18, 0.0], [0.0, 0.0, 10.211]], "fractional_positions": {"Al": "0.0030 0.0003 0.9990; 0.1612 0.2468 0.9972; 0.9963 0.1609 0.2460; 0.1612 0.4075 0.2439; 0.9917 0.0001 0.5001; 0.1526 0.2515 0.4958; 0.9962 0.1657 0.7486; 0.1599 0.4075 0.7543; 0.0099 0.5051 0.9942; 0.1579 0.7554 0.0039; 0.0049 0.6761 0.2484; 0.1559 0.9256 0.2463; 0.9935 0.5000 0.5089; 0.1509 0.7591 0.5027; 0.9946 0.6688 0.7503; 0.1543 0.9218 0.7556; 0.3273 0.9991 0.0008; 0.4987 0.2519 0.0070; 0.3279 0.1757 0.2434; 0.5091 0.3994 0.2482; 0.5067 0.2437 0.4915; 0.3273 0.1573 0.7533; 0.3292 0.4893 0.0155; 0.4969 0.7532 0.9978; 0.5046 0.9275 0.2548; 0.5117 0.7559 0.5139; 0.4997 0.9198 0.7517; 0.8328 0.2525 0.9910; 0.6715 0.1593 0.2565; 0.6760 0.9964 0.5016; 0.8331 0.2491 0.5078; 0.6675 0.1622 0.7409; 0.8414 0.4194 0.7529; 0.6656 0.5002 0.9989; 0.8462 0.7508 0.9955; 0.8420 0.9198 0.2558; 0.6780 0.5005 0.5141; 0.8354 0.7489 0.5091; 0.6775 0.6734 0.7544; 0.8419 0.9144 0.7461", "Gd": "0.3303 0.0062 0.4917; 0.5077 0.3975 0.7510; 0.3278 0.6725 0.2402; 0.3289 0.4894 0.4787; 0.3252 0.6720 0.7491; 0.6703 0.0034 0.9946; 0.8475 0.4120 0.2490; 0.6700 0.6752 0.2482", "N": "0.9972 0.0043 0.1864; 0.1556 0.2459 0.1836; 0.9927 0.1631 0.4381; 0.1254 0.4050 0.4261; 0.9971 0.0058 0.6876; 0.1617 0.2439 0.6890; 0.9972 0.1649 0.9359; 0.1665 0.4107 0.9424; 0.0319 0.5203 0.1769; 0.1462 0.7715 0.1846; 0.9959 0.6630 0.4401; 0.1381 0.9129 0.4296; 0.0048 0.5014 0.6974; 0.1347 0.7676 0.6861; 0.0051 0.6660 0.9352; 0.1645 0.9187 0.9441; 0.3301 0.0069 0.2006; 0.5061 0.2362 0.1921; 0.3273 0.2020 0.4262; 0.5359 0.4039 0.4404; 0.3245 0.9930 0.7104; 0.4937 0.2100 0.6719; 0.3322 0.1676 0.9442; 0.4949 0.4170 0.9662; 0.3361 0.4672 0.2071; 0.4997 0.7820 0.1749; 0.3320 0.6946 0.4731; 0.5243 0.9095 0.4393; 0.3151 0.4822 0.6930; 0.5246 0.7621 0.6966; 0.3274 0.6598 0.9805; 0.4771 0.9094 0.9335; 0.6736 0.9984 0.2137; 0.8304 0.2248 0.1763; 0.6739 0.1617 0.4444; 0.8340 0.4147 0.4694; 0.6735 0.9971 0.6982; 0.8324 0.2511 0.6946; 0.6607 0.1958 0.9229; 0.8400 0.4208 0.9469; 0.6528 0.4891 0.1799; 0.8573 0.7651 0.1805; 0.6698 0.6639 0.4676; 0.8353 0.9115 0.4459; 0.6887 0.5121 0.7003; 0.8371 0.7518 0.6943; 0.6699 0.6703 0.9482; 0.8589 0.9071 0.9293"}}, "run_times": ["one phase's search with PET-MAD, and its r²SCAN+rVV10 relaxations in our DFT code (96 atoms): 171 s on 4 vCPUs (AMD EPYC).", "one phase's search with PET-MAD, and its r²SCAN+rVV10 relaxations in our DFT code (96 atoms): 135 s on 8 vCPUs (AMD EPYC).", "one phase's r²SCAN+rVV10 relaxations in our DFT code as a clamped film, with starts and steps from PET-MAD (96 atoms): 166 s on 8 vCPUs (AMD EPYC).", "one route's r²SCAN+rVV10 relaxations and elastic bands in our DFT code, with starts and steps from PET-MAD (96 atoms): 1,023 s on 8 vCPUs (Intel Xeon).", "r²SCAN+rVV10 single points in our DFT code, with a search for lower electronic states and Bader charges (96 atoms): 895 s on 8 vCPUs (Intel Xeon).", "the phases, bands and saddle relaxed again in r²SCAN, in our DFT code, with steps from PET-MAD (96 atoms): 378 s on 8 vCPUs (AMD EPYC).", "r²SCAN single points in our DFT code, with a search for lower electronic states (96 atoms): 241 s on 8 vCPUs (Intel Xeon).", "the phases, bands and saddle relaxed again in PBEsol, in our DFT code, with steps from PET-MAD (96 atoms): 449 s on 8 vCPUs (Intel Xeon).", "PBEsol single points in our DFT code, with a search for lower electronic states (96 atoms): 271 s on 8 vCPUs (Intel Xeon).", "the phases, bands and saddle relaxed again in LDA, in our DFT code, with steps from PET-MAD (96 atoms): 492 s on 8 vCPUs (Intel Xeon).", "LDA single points in our DFT code, with a search for lower electronic states (96 atoms): 235 s on 8 vCPUs (Intel Xeon).", "HSE06 single points in our DFT code, with a search for lower electronic states (96 atoms): 837 s on 16 vCPUs (Intel Xeon)."]}